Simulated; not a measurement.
{"formula": "Ac2O3", "space_group": "P-3m1", "property": "Seebeck coefficient against doping and temperature", "of": {"carriers": "electrons"}, "method": {"name": "Boltzmann equation at a constant relaxation time, on r²SCAN's bands with spin–orbit coupling", "program": "The DFT code and BoltzTraP2 26.3.1", "known_error": "In our only tests with gaps over 1 eV in r²SCAN, on three oxides and TiCoSb, whose gaps reach 2.2 eV, it fell short of all 14 measured coefficients, typically by a third."}, "notes": ["BoltzTraP2 interpolated the bands from 231 k-points that symmetry leaves distinct, and misses further points near the edges by about 1 meV.", "Each mass is that of one parabolic band with as many electrons and the same conductivity or Seebeck coefficient.", "The values without an axis are for grains of all orientations side by side.", "While one sign of carrier conducts, the coefficient depends on how the relaxation time changes with energy, and not on its length. The second set of values has scattering in proportion to the density of states, which in doped crystals missed measurements by more, nearly always falling short, and sometimes had the wrong sign.", "Doping only moves the Fermi level in the static crystal's bands, which is crude at 10²¹ per cm³. Phonon drag and polarons are left out, and whether the crystal can be so doped or so heated isn't calculated.", "The remaining notes are on the crystal's structure and ground state.", "The gap in r²SCAN is typically 20 to 30% too narrow, by our tests.", "With spin–orbit coupling a gap in r²SCAN is usually too narrow, so it needn't be nearer the real one than the gap without."], "caution": "Some of these results are doubtful; see the notes after them.", "structure": {"cell": {"a": 4.095, "c": 6.315}, "sites": [["Ac", "2d", "1/3", "2/3", 0.2453], ["O", "1a", 0, 0, 0], ["O", "2d", "1/3", "2/3", 0.6445]], "relaxed_in": "r²SCAN", "starting_structure": "a measured one from the Crystallography Open Database"}, "values": {"net_doping_per_cm3": [1e+18, 1e+19, 1e+20, 1e+21], "seebeck_coefficient_microvolt_per_K": {"300 K": [-354, -172, -97, -84], "600 K": [-530, -342, -214, -134], "900 K": [-677, -481, -306, -170]}, "seebeck_coefficient_with_scattering_by_density_of_states_microvolt_per_K": {"300 K": [-302, -126, 13, 34], "600 K": [-415, -222, -58, 43], "900 K": [-510, -314, -129, 3]}, "seebeck_coefficient_by_axis_microvolt_per_K": {"a": {"300 K": [-354, -171, -84, -70], "600 K": [-512, -324, -190, -118], "900 K": [-650, -455, -281, -154]}, "c": {"300 K": [-355, -173, -123, -100], "600 K": [-564, -378, -254, -152], "900 K": [-715, -520, -340, -185]}}, "conductivity_over_relaxation_time_1e18_per_ohm_m_s": {"300 K": [0.083, 0.82, 6.0, 28], "600 K": [0.057, 0.55, 4.3, 26], "900 K": [0.036, 0.36, 3.3, 25]}, "conductivity_over_relaxation_time_by_axis_1e18_per_ohm_m_s": {"a": {"300 K": [0.087, 0.86, 6.0, 22], "600 K": [0.057, 0.55, 4.0, 21], "900 K": [0.032, 0.32, 2.8, 19]}, "c": {"300 K": [0.075, 0.73, 5.8, 39], "600 K": [0.057, 0.56, 4.8, 38], "900 K": [0.044, 0.44, 4.2, 36]}}, "fermi_level_above_the_conduction_band_bottom_eV": {"300 K": [-0.04, 0.04, 0.17, 0.29], "600 K": [-0.16, -0.04, 0.1, 0.27], "900 K": [-0.35, -0.17, 0.02, 0.23]}, "conductivity_mass_in_electron_masses": {"300 K": [0.34, 0.35, 0.47, 1.0], "600 K": [0.49, 0.51, 0.66, 1.1], "900 K": [0.78, 0.79, 0.86, 1.1]}, "seebeck_mass_in_electron_masses": {"300 K": [0.34, 0.35, 0.75, 3.0], "600 K": [0.66, 0.71, 1.2, 2.6], "900 K": [1.4, 1.4, 1.7, 2.4]}, "highest_power_factor_over_relaxation_time_1e10_W_per_m_K2_s": {"300 K": 20, "600 K": 48, "900 K": 71}, "doping_at_that_power_factor_per_cm3": {"300 K": 9e+20, "600 K": 1e+21, "900 K": 1e+21}, "seebeck_coefficient_at_that_power_factor_microvolt_per_K": {"300 K": -89, "600 K": -134, "900 K": -170}, "with_a_coefficient_of_at_least_100_microvolt_per_K": {"highest_power_factor_over_relaxation_time_1e10_W_per_m_K2_s": {"300 K": 19}, "doping_at_that_power_factor_per_cm3": {"300 K": 6e+20}, "seebeck_coefficient_at_that_power_factor_microvolt_per_K": {"300 K": -101}}, "gap_of_these_bands_eV": 3.97}, "ground_state": {"method": "r²SCAN", "program": "dft", "energy_above_hull_meV_per_atom": 0, "magnetic_order": "none"}, "notes_on_the_results": {"notes": ["The bands have a gap of 3.97 eV, against a gap of 4.08 eV without spin–orbit coupling. r²SCAN puts empty f bands too low and filled ones too high, so these results would be unreliable if the narrow f bands of Ac lay near a band edge, which this calculation doesn't tell.", "Within 0.3 eV of their bottom, the conduction bands have minima at Γ (one valley), at K (2 valleys, 0.21 eV higher) and at M (3 valleys, 0.23 eV higher). Valleys with a barrier of under 15 meV between them count as one.", "The highest power factor is sought among the dopings of 10¹⁷ to 10²¹ per cm³ that give the coefficient the carriers' own sign, and leave the Fermi level within 0.5 eV of the gap. At 600 and 900 K it is still rising at one of those limits. At 300 K its coefficient is under 100 μV/K in size, so the carriers' own conduction of heat would leave a poor thermoelectric."]}, "run_times": {"this_property": ["r²SCAN+SOC single point with band energies, 2 runs (5 atoms, 144 k-points): 32 s (bands at 28 k-points) and 34 s (bands at 54 k-points) on 4 vCPUs (AMD EPYC).", "r²SCAN+SOC single point with band energies (5 atoms, 144 k-points, bands at 185 k-points): 29 s on 16 vCPUs (AMD EPYC).", "BoltzTraP2, band interpolation and Boltzmann transport (5 atoms, 6 bands, 231 irreducible k-points): 6 s on 4 vCPUs (AMD EPYC).", "BoltzTraP2, band interpolation and search for valleys (5 atoms, 6 bands, 231 irreducible k-points): 3 s on 4 vCPUs (AMD EPYC).", "Together these used 13 vCPU-minutes."]}}